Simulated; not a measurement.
{"formula": "Nb3Ir4Zn", "space_group": "P4/mmm", "property": "relaxed structure and formation energy", "method": {"name": "r²SCAN", "program": "our DFT code", "known_error": "On alloys and other crystals with few anions or none in our tests, it missed measured formation enthalpies by 0.05 eV per atom and volumes by 1.5% on average. Its competing phases and elements may have used any of our builds. Put on one zero, their energies agreed within 0.13 meV per atom in nine of ten, but about one magnetic run in fifty ended in another state."}, "notes": ["A learned potential took the relaxation's first steps, and DFT finished it. No distortion of lower symmetry was looked for, except any that an order of spins or orbitals brings, so the crystal may be unstable against one.", "The values with spin–orbit coupling rest on a further run, with no atom moved. All the others leave it out. In our tests on six compounds, our DFT code and VASP differed by 0.01 eV per atom on average in the coupling's effect on the formation energy.", "The hull is built from a list of measured and predicted phases of these elements, in the same method. Most of those were relaxed by a learned potential and then loosely by DFT, which in a few left the potential's cell as it was.", "In our tests the cohesive energies of 22 transition metals missed by 0.4 eV per atom on average, and a compound carries its elements' errors in proportion.", "The states at the Fermi level are averaged over about 0.1 eV.", "A label such as Nb1 counts that element's sites, in the structure's order.", "The formation energy is relative to bcc Nb, fcc Ir and hcp Zn.", "Our list of phases has no other structure of this formula, so none was compared."], "values": {"formation_energy_eV_per_atom": -0.522, "energy_above_hull_meV_per_atom": 59, "cohesive_energy_eV_per_atom": 6.68, "band_gap_eV": 0.0, "states_at_fermi_level_per_eV_per_atom": 0.76, "unenhanced_sommerfeld_coefficient_mJ_per_K2_per_mol_of_atoms": 1.8, "density_g_per_cm3": 15.08, "volume_Å3_per_atom": 15.31, "magnetic_order": "none", "formation_energy_with_spin_orbit_eV_per_atom": -0.512, "band_gap_with_spin_orbit_eV": 0.0, "states_at_fermi_level_with_spin_orbit_per_eV_per_atom": 0.78, "dimensions_of_bonding": 3, "is_polar": false, "nearest_neighbours_Å": {"Ir–Zn": 2.64, "Nb–Ir": 2.74}, "neighbours": {"Nb1": "8 Ir at 2.79 Å and 4 Nb at 2.89 Å [cuboctahedron]", "Nb2": "8 Ir (4 at 2.74 and 4 at 2.81 Å) and 4 Nb at 2.89 Å [cuboctahedron]", "Ir1": "8 Nb (4 at 2.79 and 4 at 2.81 Å) and 4 Ir at 2.89 Å [cuboctahedron]", "Ir2": "4 Zn at 2.64 Å, 4 Nb at 2.74 Å and 4 Ir at 2.89 Å [cuboctahedron]", "Zn": "8 Ir at 2.64 Å and 4 Zn at 2.89 Å [cuboctahedron]"}, "shortest_distances_of_other_pairs_Å": {"Nb–Zn": 3.5}, "lowest_mixture_of_other_formulas": [{"formula": "NbIr2Zn", "space_group": "I4/mmm", "share_of_atoms": 0.5, "formation_energy_eV_per_atom": -0.572, "structure_is_from": "Alexandria"}, {"formula": "NbIr", "space_group": "Cmcm", "share_of_atoms": 0.5, "formation_energy_eV_per_atom": -0.59}], "energy_above_that_mixture_meV_per_atom": 59}, "structure": {"cell": {"a": 2.89, "c": 14.673}, "sites": [["Nb", "1a", 0, 0, 0], ["Nb", "2g", 0, 0, 0.2616], ["Ir", "2h", 0.5, 0.5, 0.1298], ["Ir", "2h", 0.5, 0.5, 0.3861], ["Zn", "1b", 0, 0, 0.5]], "relaxed_in": "r²SCAN", "before_relaxation": {"source": "a calculated one from the Alexandria database", "space_group": "P4/mmm", "cell": {"a": 2.897, "c": 14.963}, "sites": [["Nb", "1a", 0, 0, 0], ["Nb", "2g", 0, 0, 0.2601], ["Ir", "2h", 0.5, 0.5, 0.1291], ["Ir", "2h", 0.5, 0.5, 0.3846], ["Zn", "1b", 0, 0, 0.5]]}}, "notes_on_the_results": {"notes": ["No lower state came from starting with parallel or opposed spins. The first, coarse run had moments, which died in the relaxation."]}, "run_times": {"relaxation_and_ground_state": ["The learned potential PET-MAD, first guess at the structure, which DFT may not use (8 atoms): 9 s on 4 vCPUs (AMD EPYC).", "Our DFT code, r²SCAN single point, 19 runs: from 8 s (8 atoms, 288 k-points, light settings) to 32 s (16 atoms, 144 k-points, spin-polarised, light settings) on 4 vCPUs (AMD EPYC), summing to 5.5 min.", "Our DFT code, r²SCAN single point (16 atoms, 144 k-points, spin-polarised, light settings): 11 s on 16 vCPUs (AMD EPYC).", "Our DFT code, r²SCAN relaxation, 2 runs (8 atoms, 324 k-points, spin-polarised, 5 steps): 10 to 14 s each on 16 vCPUs (AMD EPYC).", "Our DFT code, r²SCAN single point with band energies (8 atoms, 392 k-points, bands at 198 k-points): 29 s on 4 vCPUs (AMD EPYC).", "Our DFT code, r²SCAN single point with density of states (8 atoms, 162 k-points, 1,296-point k-mesh for the density of states): 14 s on 4 vCPUs (AMD EPYC).", "Our DFT code, r²SCAN+SOC single point with density of states (8 atoms, 162 k-points, 1,296-point k-mesh for the density of states): 19 s on 16 vCPUs (AMD EPYC).", "Together these used 40 vCPU-minutes."]}}